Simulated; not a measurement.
{"series": "Core levels of the products of the adsorption of trimethylsilyl compounds, Me3SiX, on bare Rh(111)", "what_changes": "the group X", "about": "These values are gathered from the members' own records, and the series may have further members that aren't given here. A pair of members is compared in the methods that have both. The methods disagree on it if two put it in opposite orders, each by more than any stated margin, and it's otherwise too close to tell if one is within that margin. Signs are counted likewise. A percentage is null where the mean size is within the margin. Agreement between methods doesn't show that they're right.", "quantities": [{"quantity": "Si 2p3/2 binding energy from the Fermi level, in eV", "methods_and_checks": ["Plane-wave PAW DFT in VASP 6.6.1, as the difference of total energies with and without a core hole, corrected on a surface for the hole's periodic images. Each functional takes the same structure, which r²SCAN+rVV10 in our DFT code relaxed, mostly from a learned potential's proposal. Each element's binding energies are tied to one measured line, so the functionals' agreement on their size shows little, and it's their changes between members that test them. The runs have a frozen core, and on our test molecules r²SCAN's 2p shifts of Al, Si, P and S were on average 6 to 7% larger than all-electron PySCF's, by up to 0.6 eV, and some metals' were off by as large a share or more. A small shift whose initial- and final-state parts nearly cancel can be off by a larger one. A member with unlike atoms of an element gives the sort that its note names. Unless the quantity names an element, that atom can be of another element from one member to the next, as the one that binds comes first. Outside metals each face has its own zero, its vacuum level, so a change of binding energy between faces includes that of their potentials, and spectra wouldn't show it as it stands. Members can differ in their site and coverage, and their own records have the known errors."], "members": [{"member": "SiMe3Cl", "note": "2p3/2 of Si in C2H6Si, bonded to 2 C, and to 3 Rh of the surface; its sort is unchecked against measurements", "r²SCAN": 99.23, "RPBE": 99.3, "PBEsol": 99.35}, {"member": "SiMe3(NHSiMe3)", "note": "2p3/2 of Si in C4H13NSi2, bonded to N and C, and to 3 Rh of the surface; its sort is unchecked against measurements", "r²SCAN": 100.02, "RPBE": 100.04, "PBEsol": 100.08}], "agreement": {"margin": 0.1, "all methods": {"on_each_member's_sign": {"agree": 2, "disagree": 0}, "on_each_pair's_order": {"agree": 1, "disagree": 0}}, "RPBE against r²SCAN": {"on_each_member's_sign": {"agree": 2, "disagree": 0}, "on_each_pair's_order": {"agree": 1, "disagree": 0}, "mean_difference": 0.045, "mean_absolute_difference_as_percent_of_the_mean_size": 0.0, "mean_absolute_difference_in_changes_between_members_as_percent_of_their_mean_size": 6.3}, "PBEsol against r²SCAN": {"on_each_member's_sign": {"agree": 2, "disagree": 0}, "on_each_pair's_order": {"agree": 1, "disagree": 0}, "mean_difference": 0.09, "mean_absolute_difference_as_percent_of_the_mean_size": 0.1, "mean_absolute_difference_in_changes_between_members_as_percent_of_their_mean_size": 7.6}}}, {"quantity": "shift of the named atom's line from the free molecule's, in eV", "methods_and_checks": ["Plane-wave PAW DFT in VASP 6.6.1, as the difference of total energies with and without a core hole, corrected on a surface for the hole's periodic images. Each functional takes the same structure, which r²SCAN+rVV10 in our DFT code relaxed, mostly from a learned potential's proposal. Each element's binding energies are tied to one measured line, so the functionals' agreement on their size shows little, and it's their changes between members that test them. The runs have a frozen core, and on our test molecules r²SCAN's 2p shifts of Al, Si, P and S were on average 6 to 7% larger than all-electron PySCF's, by up to 0.6 eV, and some metals' were off by as large a share or more. A small shift whose initial- and final-state parts nearly cancel can be off by a larger one. A member with unlike atoms of an element gives the sort that its note names. Unless the quantity names an element, that atom can be of another element from one member to the next, as the one that binds comes first. Outside metals each face has its own zero, its vacuum level, so a change of binding energy between faces includes that of their potentials, and spectra wouldn't show it as it stands. Members can differ in their site and coverage, and their own records have the known errors."], "members": [{"member": "SiMe3Cl", "note": "2p3/2 of Si in C2H6Si, bonded to 2 C, and to 3 Rh of the surface; counted from free SiMe3Cl's Si bonded to 3 C and Cl; its sort is unchecked against measurements", "r²SCAN": -2.55, "RPBE": -2.54, "PBEsol": -2.25}, {"member": "SiMe3(NHSiMe3)", "note": "2p3/2 of Si in C4H13NSi2, bonded to N and C, and to 3 Rh of the surface; counted from free SiMe3(NHSiMe3)'s Si bonded to N and 3 C; its sort is unchecked against measurements", "r²SCAN": -0.73, "RPBE": -0.79, "PBEsol": -0.51}], "agreement": {"margin": 0.1, "all methods": {"on_each_member's_sign": {"agree": 2, "disagree": 0}, "on_each_pair's_order": {"agree": 1, "disagree": 0}}, "RPBE against r²SCAN": {"on_each_member's_sign": {"agree": 2, "disagree": 0}, "on_each_pair's_order": {"agree": 1, "disagree": 0}, "mean_difference": -0.025, "mean_absolute_difference_as_percent_of_the_mean_size": 2.1, "mean_absolute_difference_in_changes_between_members_as_percent_of_their_mean_size": 3.8}, "PBEsol against r²SCAN": {"on_each_member's_sign": {"agree": 2, "disagree": 0}, "on_each_pair's_order": {"agree": 1, "disagree": 0}, "mean_difference": 0.26, "mean_absolute_difference_as_percent_of_the_mean_size": 15.9, "mean_absolute_difference_in_changes_between_members_as_percent_of_their_mean_size": 4.4}}}, {"quantity": "C 1s binding energy from the Fermi level, in eV", "methods_and_checks": ["Plane-wave PAW DFT in VASP 6.6.1, as the difference of total energies with and without a core hole, corrected on a surface for the hole's periodic images. Each functional takes the same structure, which r²SCAN+rVV10 in our DFT code relaxed, mostly from a learned potential's proposal. Each element's binding energies are tied to one measured line, so the functionals' agreement on their size shows little, and it's their changes between members that test them. The runs have a frozen core, and on our test molecules r²SCAN's 2p shifts of Al, Si, P and S were on average 6 to 7% larger than all-electron PySCF's, by up to 0.6 eV, and some metals' were off by as large a share or more. A small shift whose initial- and final-state parts nearly cancel can be off by a larger one. A member with unlike atoms of an element gives the sort that its note names. Unless the quantity names an element, that atom can be of another element from one member to the next, as the one that binds comes first. Outside metals each face has its own zero, its vacuum level, so a change of binding energy between faces includes that of their potentials, and spectra wouldn't show it as it stands. Members can differ in their site and coverage, and their own records have the known errors."], "members": [{"member": "SiMe3Cl", "note": "1s of C in CH3, bonded to 3 H, and to 2 Rh of the surface; its sort is unchecked against measurements", "r²SCAN": 283.85, "RPBE": 283.91, "PBEsol": 283.94}, {"member": "SiMe3(NHSiMe3)", "note": "1s of C in CH3, bonded to 3 H, and to 2 Rh of the surface; its sort is unchecked against measurements", "r²SCAN": 283.98, "RPBE": 284.02, "PBEsol": 284.07}], "agreement": {"margin": 0.1, "all methods": {"on_each_member's_sign": {"agree": 2, "disagree": 0}, "on_each_pair's_order": {"agree": 1, "disagree": 0}}, "RPBE against r²SCAN": {"on_each_member's_sign": {"agree": 2, "disagree": 0}, "on_each_pair's_order": {"agree": 1, "disagree": 0}, "mean_difference": 0.05, "mean_absolute_difference_as_percent_of_the_mean_size": 0.0, "mean_absolute_difference_in_changes_between_members_as_percent_of_their_mean_size": 15.4}, "PBEsol against r²SCAN": {"on_each_member's_sign": {"agree": 2, "disagree": 0}, "on_each_pair's_order": {"agree": 1, "disagree": 0}, "mean_difference": 0.09, "mean_absolute_difference_as_percent_of_the_mean_size": 0.0, "mean_absolute_difference_in_changes_between_members_as_percent_of_their_mean_size": 0.0}}}, {"quantity": "shift from the substrate's own line, of a surface atom that the species has changed, in eV", "methods_and_checks": ["Plane-wave PAW DFT in VASP 6.6.1, as the difference of total energies with and without a core hole, corrected on a surface for the hole's periodic images. Each functional takes the same structure, which r²SCAN+rVV10 in our DFT code relaxed, mostly from a learned potential's proposal. Each element's binding energies are tied to one measured line, so the functionals' agreement on their size shows little, and it's their changes between members that test them. The runs have a frozen core, and on our test molecules r²SCAN's 2p shifts of Al, Si, P and S were on average 6 to 7% larger than all-electron PySCF's, by up to 0.6 eV, and some metals' were off by as large a share or more. A small shift whose initial- and final-state parts nearly cancel can be off by a larger one. A member with unlike atoms of an element gives the sort that its note names. Unless the quantity names an element, that atom can be of another element from one member to the next, as the one that binds comes first. Outside metals each face has its own zero, its vacuum level, so a change of binding energy between faces includes that of their potentials, and spectra wouldn't show it as it stands. Members can differ in their site and coverage, and their own records have the known errors."], "members": [{"member": "SiMe3Cl", "note": "3d5/2 of surface Rh bonded to 9 Rh, and to C and Si of the species; its sort is unchecked against measurements", "r²SCAN": 0.09, "RPBE": 0.04, "PBEsol": 0.0}, {"member": "SiMe3(NHSiMe3)", "note": "3d5/2 of surface Rh bonded to 9 Rh, and to C and Si of the species; its sort is unchecked against measurements", "r²SCAN": 0.13, "RPBE": 0.08, "PBEsol": 0.03}], "agreement": {"margin": 0.1, "all methods": {"on_each_member's_sign": {"agree": 0, "disagree": 0, "too_close_to_tell": 2}, "on_each_pair's_order": {"agree": 0, "disagree": 0, "too_close_to_tell": 1}}, "RPBE against r²SCAN": {"on_each_member's_sign": {"agree": 0, "disagree": 0, "too_close_to_tell": 2}, "on_each_pair's_order": {"agree": 0, "disagree": 0, "too_close_to_tell": 1}, "mean_difference": -0.05, "mean_absolute_difference_as_percent_of_the_mean_size": 45.5, "mean_absolute_difference_in_changes_between_members_as_percent_of_their_mean_size": null}, "PBEsol against r²SCAN": {"on_each_member's_sign": {"agree": 0, "disagree": 0, "too_close_to_tell": 2}, "on_each_pair's_order": {"agree": 0, "disagree": 0, "too_close_to_tell": 1}, "mean_difference": -0.095, "mean_absolute_difference_as_percent_of_the_mean_size": 86.4, "mean_absolute_difference_in_changes_between_members_as_percent_of_their_mean_size": null}}}]}